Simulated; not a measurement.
{"formula": "Li3BiS3", "space_group": "R-3", "property": "relaxed structure and formation energy", "method": {"name": "r²SCAN", "program": "dft", "known_error": "On compounds other than oxides and halides in our tests, it missed measured formation enthalpies by 0.06 eV per atom and volumes by 1.6% on average. Its competing phases and elements may have used any of our builds. Put on one zero, their energies agreed within 0.13 meV per atom in nine of ten, but about one magnetic run in fifty ended in another state."}, "notes": ["A learned potential took the relaxation's first steps, and DFT finished it. No distortion of lower symmetry was looked for, except any that an order of spins or orbitals brings, so the crystal may be unstable against one.", "The values with spin–orbit coupling rest on a further run, with no atom moved. All the others leave it out. In our tests on four compounds of Pb, formation energies lay 0.12 eV per atom below measured enthalpies on average without the coupling, and 0.03 below with it.", "The hull is built from a list of measured and predicted phases of these elements, in the same method. Most of those were relaxed by a learned potential and then loosely by DFT, which in a few left the potential's cell as it was.", "Without spin–orbit coupling, which lowers free atoms of Tl, Pb, Bi and Po, the cohesive energy is too high.", "The formation energy is relative to bcc Li, rhombohedral Bi and orthorhombic S₈.", "The relaxed crystal is itself among the listed phases, one from the Materials Project.", "Without spin–orbit coupling, the gap in r²SCAN of a compound of Pb, Bi or Po can be far wider than the real one, as it is in PbTe and Bi₂Te₃.", "With spin–orbit coupling a gap in r²SCAN is usually too narrow, so it needn't be nearer the real one than the gap without."], "values": {"formation_energy_eV_per_atom": -1.102, "energy_above_hull_meV_per_atom": 31, "cohesive_energy_eV_per_atom": 3.37, "band_gap_eV": 2.8, "gap_is_direct": false, "least_direct_gap_eV": 2.85, "density_g_per_cm3": 3.78, "volume_Å3_per_atom": 20.43, "magnetic_order": "none", "formation_energy_with_spin_orbit_eV_per_atom": -1.049, "band_gap_with_spin_orbit_eV": 1.89, "least_direct_gap_with_spin_orbit_eV": 2.06, "dimensions_of_bonding": 3, "is_polar": false, "nearest_neighbours_Å": {"Li–S": 2.45, "Bi–S": 2.74}, "neighbours": {"Li": "4 S (1 at 2.45, 2 at 2.48 and 1 at 2.50 Å) [LiS₄ tetrahedron, angles 101 to 129°]", "Bi": "6 S (3 at 2.74 and 3 at 2.94 Å) [BiS₆ octahedron, angles 86 to 98°]", "S": "4 Li (1 at 2.45, 2 at 2.48 and 1 at 2.50 Å) and 2 Bi at 2.74 and 2.94 Å"}, "shortest_distances_of_other_pairs_Å": {"Li–Li": 2.94, "Li–Bi": 3.42}, "lowest_mixture_of_other_formulas": [{"formula": "LiBiS2", "space_group": "R-3m", "share_of_atoms": 0.571, "formation_energy_eV_per_atom": -0.849, "structure_is_from": "the Materials Project"}, {"formula": "Li2S", "space_group": "Fm-3m", "share_of_atoms": 0.429, "formation_energy_eV_per_atom": -1.511, "structure_is_from": "the Materials Project"}], "energy_above_that_mixture_meV_per_atom": 31}, "structure": {"cell": {"a": 7.091, "c": 19.706}, "sites": [["Li", "18f", 0.012, 0.3057, 0.1205], ["Bi", "6c", 0, 0, 0.3284], ["S", "18f", 0.0097, 0.3682, 0.913]], "relaxed_in": "r²SCAN", "before_relaxation": {"source": "a calculated one from the Materials Project", "space_group": "R-3", "cell": {"a": 7.132, "c": 19.694}, "sites": [["Li", "18f", 0.0118, 0.3033, 0.1197], ["Bi", "6c", 0, 0, 0.3303], ["S", "18f", 0.0094, 0.3699, 0.9129]]}}, "notes_on_the_results": {"notes": ["Through its 4 S, Li shares edges with 3 Li and 2 Bi, and corners with 6 Li (Li–S–Li 96 to 125°) and 4 Bi. Through its 6 S, Bi shares edges with 6 Li and 3 Bi, and corners with 12 Li.", "Another structure of this formula, one from the Materials Project in space group Pna2_1, lies 4 meV per atom below the crystal, which counts as a tie, and its volume is about 4% smaller.", "No moments survive from a start with parallel spins.", "The band gap is indirect, from the zone-boundary point k = (0, 0, 1.5) to a point near k = (0.54, −0.21, 0.01). The least direct gap lies at the zone-boundary point k = (0, 0, 1.5). Here k is in the reciprocal axes of the conventional cell."]}, "run_times": {"relaxation_and_ground_state": ["r²SCAN single point, 3 runs (14 atoms): from 5 s (25 k-points) to 11 s (50 k-points, spin-polarised) on 4 vCPUs, summing to 23 s.", "r²SCAN relaxation (14 atoms, 50 k-points, 5 steps): 4 s on 16 vCPUs (AMD EPYC).", "r²SCAN single point with band energies, 2 runs (14 atoms, 50 k-points): 7 s (bands at 41 k-points) and 9 s (bands at 15 k-points) on 4 vCPUs (Intel Xeon 6975P-C).", "r²SCAN single point with band energies (14 atoms, 50 k-points, bands at 25 k-points): 7 s on 16 vCPUs (AMD EPYC).", "r²SCAN+SOC single point with band energies (14 atoms, 25 k-points, bands at 10 k-points): 13 s on 4 vCPUs (Intel Xeon Platinum 8488C).", "r²SCAN+SOC single point with band energies (14 atoms, 25 k-points, with a search for the band edges over many further k-points): 10 s on 16 vCPUs (AMD EPYC).", "Together these used 9.1 vCPU-minutes."]}}